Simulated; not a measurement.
{"formula": "Zr2NiPt9", "space_group": "P4/mmm", "property": "magnetic ground state among collinear orders", "method": {"name": "r²SCAN", "program": "dft", "known_error": "On metals of V to Ni other than oxides and halides in our tests, it told rightly whether a magnet has a net moment or is an antiferromagnet in 82 of 96, made strong magnets' net moments 14% too large on average, and gave moments to 13 of 22 that have no magnetic order. Its competing phases and elements may have used any of our builds. Put on one zero, their energies agreed within 0.13 meV per atom in nine of ten, but about one magnetic run in fifty ended in another state."}, "notes": ["The moments are spins alone, and a site's is that within a sphere whose radius is about 0.4 of its atom's shortest bond.", "The values with spin–orbit coupling rest on a further run, with no atom moved and the spins started along c. All the others leave it out.", "Plain r²SCAN's moments in the antiferromagnetic metals that we tested were about right where the measured ones are large, but 1 to 2 μB too high where those are about 2 μB or less. Plain r²SCAN also gives moments, small or large, to many metals that have no magnetic order."], "caution": "Some of these results are doubtful; see the notes after them.", "values": {"magnetic_order": "antiferromagnetic", "kind_of_order_is_decided_in_this_method": true, "net_moment_μB_per_formula_unit": 0.0, "site_moments_μB": {"Ni": [1.33, -1.33]}, "with_spin_orbit": {"sizes_of_spin_moments_μB": {"Ni": 1.29}}, "without_it_on_the_same_k_points": {"sizes_of_spin_moments_μB": {"Ni": 1.33}}, "list_of_orders": [{"order": "the ground state's order (spins opposed in half of the Ni–Ni pairs at 3.98 Å and all at 11.87 Å)", "energy_meV_per_magnetic_atom": -51}, {"order": "spins opposed in half of the Ni–Ni pairs at 3.98 Å and none at 11.87 Å", "energy_meV_per_magnetic_atom": -50}, {"order": "spins opposed in all of the Ni–Ni pairs at 3.98 Å and none at 11.87 Å", "energy_meV_per_magnetic_atom": -14.5}, {"order": "spins opposed in all of the Ni–Ni pairs at 3.98 Å and all at 11.87 Å", "energy_meV_per_magnetic_atom": -14.1}, {"order": "parallel spins", "energy_meV_per_magnetic_atom": 0}]}, "structure": {"cell": {"a": 3.976, "c": 11.902}, "sites": [["Zr", "2g", 0, 0, 0.3254], ["Ni", "1a", 0, 0, 0], ["Pt", "1c", 0.5, 0.5, 0], ["Pt", "2e", 0, 0.5, 0.5], ["Pt", "2h", 0.5, 0.5, 0.331], ["Pt", "4i", 0, 0.5, 0.1611]], "relaxed_in": "r²SCAN", "starting_structure": "a calculated one from the Alexandria database"}, "ground_state": {"method": "r²SCAN", "program": "dft", "energy_above_hull_meV_per_atom": 11}, "notes_on_the_results": {"notes": ["By their coarse meshes of k-points, the list's energies can be several meV off.", "Spins are opposed in half of the Ni–Ni pairs at 3.98 Å and in all at 5.62 Å. The spins form alternating (101) layers, 3.8 Å apart.", "This is the lowest state found from seven collinear starts. The list's distances and energies, per Ni, are from rougher runs with fewer k-points, on the structure relaxed from parallel spins. With the two compared states relaxed and with the full k-points, this state lies 51 meV per Ni below parallel spins. The list leaves out further states, from −1.5 up."]}}